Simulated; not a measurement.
{"formula": "Rb2KWO3F3", "space_group": "Fmm2", "property": "spin–orbit splittings at the band edges", "method": {"name": "r²SCAN with spin–orbit coupling", "program": "dft", "known_error": "In our tests on 11 semiconductors with no atom heavier than tellurium, r²SCAN's split-off energies were typically 5% under the measured ones (in Carrier and Wei, arXiv:cond-mat/0403409), while its gaps are usually too narrow, and its spin splittings have had only one test against measurement (Sakano et al., arXiv:1205.3005)."}, "notes": ["The bands, and so the gap, were made self-consistent with spin–orbit coupling, with no atom moved.", "Coordinates of k are in the reciprocal axes of the conventional cell.", "The remaining notes are on the crystal's structure and ground state.", "In a wide-gap oxide of Ti, V, Nb, Ta, Mo or W, the gap in r²SCAN is typically 0 to 15% below the measured edge of absorption, by our tests."], "structure": {"cell": {"a": 8.797, "b": 8.961, "c": 9.114}, "sites": [["Rb", "8b", 0.25, 0.25, 0], ["K", "4a", 0, 0, 0.2397], ["W", "4a", 0, 0, 0.7541], ["O", "4a", 0, 0, 0.9478], ["O", "8d", 0.203, 0, 0.7145], ["F", "4a", 0, 0, 0.5155], ["F", "8c", 0, 0.2198, 0.7377]], "relaxed_in": "r²SCAN", "starting_structure": "a calculated one from the Materials Project"}, "values": {"r²SCAN_gap_without_the_coupling_eV": 3.67, "r²SCAN_gap_with_the_coupling_eV": 3.64, "valence_top_at": "Γ", "conduction_bottom_at": "near k = (0.92, 0, 0)", "valence_spin_splitting_meV": 0, "valence_spin_splitting_coefficient_α_eV_Å": "under 0.05", "conduction_spin_splitting_meV": 7, "conduction_spin_splitting_coefficient_α_eV_Å": 0.07}, "ground_state": {"method": "r²SCAN", "program": "dft", "energy_above_hull_meV_per_atom": 77, "magnetic_order": "none"}, "notes_on_the_results": {"notes": ["Without the coupling, neither edge is a threefold level that lies clear of the other bands, so no split-off energy is given.", "Spins at the valence edge: the band's two branches lie within 1 meV of each other. Near Γ they have no splitting that is linear in k, or one with a coefficient under 0.05 eV Å. The fit gives about 0.023, which is too small to be resolved here.", "Spins at the conduction edge: the band's two branches lie 6.7 meV apart. The edge lies 0.060 Å⁻¹ from the zone-boundary point k = (1, 0, 0), where time reversal makes them meet, and 2.0 meV lower than the band there. Near that point they part by 2αk, with a linear coefficient α of 0.07 eV Å along [0 1 0], 0.06 along [1 0 0], and next to nothing at right angles to both. The spins turn the opposite way to k as k goes round the point, in Dresselhaus's pattern. Their component along any one axis makes up at most 62% of their squared length, with each direction of k weighted by its splitting squared. Rashba's pattern makes up 1% of the spins' squared length, with the same weights."]}, "run_times": {"this_property": ["r²SCAN+SOC single point with band energies (10 atoms, 4×4×4 k-mesh, with a search for the band edges over many further k-points): 10 s on 16 vCPUs (AMD EPYC)."]}}